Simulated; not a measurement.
{"formula": "SrCu3Au2", "space_group": "P6/mmm", "property": "Mössbauer parameters", "of": {"nucleus": "197Au"}, "method": {"name": "r²SCAN", "program": "dft", "known_error": "Those of linear gold(I) were 11 to 38% too small, and those of square-planar gold(III) up to 1.9 mm/s off, most of all where the measured one is near zero."}, "notes": ["Spin–orbit coupling is left out, which can move the gradients at and beside Au. In our tests it moved some heavy elements' by next to nothing, and Bi's in Bi₂Se₃ by over half.", "The line was fitted to shifts from −1.47 to +2.45 mm/s, so one outside that range may be further off."], "structure": {"cell": {"a": 5.438, "c": 4.215}, "sites": [["Sr", "1a", 0, 0, 0], ["Cu", "3g", 0.5, 0, 0.5], ["Au", "2c", "1/3", "2/3", 0]], "relaxed_in": "r²SCAN", "starting_structure": "a calculated one from the Open Quantum Materials Database"}, "values": {"sites": {"Au": {"isomer_shift_mm_per_s": null, "quadrupole_splitting_mm_per_s": -2.47, "Vzz_1e21_V_per_m2": -23.3, "asymmetry": 0, "Vzz_axis": "along c"}}}, "ground_state": {"method": "r²SCAN", "program": "dft", "energy_above_hull_meV_per_atom": 96, "magnetic_order": "none"}, "notes_on_the_results": {"notes": ["The parameters are for atoms at rest. Velocities are for the γ ray of 77.3 keV. The splitting has the sign of eQVzz, for the ground level's tabulated quadrupole moment Q of +547 mb (Stone, IAEA, INDC(NDS)-0833, 2021).", "At Au the isomer shift comes out as +4.09 mm/s.", "By Löwdin's projections in the DFT code, Au's d orbitals hold 9.71 electrons, and dxy + dx²−y² − (dxz + dyz)/2 − dz² is +0.03, with z along the axis of Vzz. These counts move charge from anions to cations, so they compare only between sites with like neighbours, and to about 0.03 electron. A positive imbalance makes Vzz more positive, but uneven p orbitals, which aren't counted, often outweigh it.", "The isomer shift is against a source in Pt, from the density at the nucleus by a straight line that is fitted to the measured shifts of 12 sites. It misses those by nearly a fifth of their range, so the shift isn't given as a value."]}, "run_times": {"this_property": ["r²SCAN single point with electric field gradients (6 atoms, 4,275 k-points): 67 s on 4 vCPUs (Intel Xeon).", "r²SCAN single point with electric field gradients on a coarser k-mesh as a check (6 atoms, 2,160 k-points): 53 s on 4 vCPUs (Intel Xeon).", "r²SCAN single point (6 atoms, 972 k-points): 11 s on 4 vCPUs (Intel Xeon).", "Together these used 8.7 vCPU-minutes."]}}